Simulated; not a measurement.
{"formula": "HfO2", "space_group": "Pca2_1", "property": "a dopant's or impurity's charge states, levels and formation energy", "of": {"defect": "interstitial Pd"}, "series": ["Guests between the atoms in HfO2 (Pca2_1)", "Pd between the atoms in different crystals"], "results": {"r²SCAN": {"method": {"name": "r²SCAN supercell at one k-point, searched from several starting structures in PBEsol, with more supplied afterwards, corrected for its size, and set against HSE06's band edges, with the energies of the states that are stable or nearly so from a larger supercell of 192 atoms", "program": "VASP 6.6.1 for the supercells and the alignment of the band edges, and our DFT code for the host's permittivities, gap in HSE06 and competing phases, with our own scripts for the search, the relaxations and the size correction", "known_error": "As it's run here, against 10 measured levels of interstitials (all in Si or Ge), this method was 0.08 eV off on average, or 7% of the gap (18% at worst), where guessing mid-gap is 27% off. Any that it didn't find in the gap (2) count as at its edge. That passed our mark. As it's run here, against 33 measured levels of 4d and 5d metals on a site (21 in Si or Ge), this method was 0.18 eV off on average, or 14% of the gap (35% at worst), and mostly too high, where guessing mid-gap is 26% off. Any that it didn't find in the gap (5) count as at its edge. That passed our mark. The tests of the method as it's run here weren't blind: the calculation, and our rules for which values count, were refined after results on those cases had been seen, though nothing was fitted to them. Formation energies were checked only for 8 interstitial 3d metals in Si, and were 0.43 eV (16%) from measured ones on average, and mostly too low.", "formation_energies": "They are VASP's, all raised by 0.06 eV, which is our DFT code's difference from it on single points at a charge of 0, each with its own elements. That is because VASP's PAW files here are lighter. At a charge of +4 the shifted energy still lies about 0.13 eV below our DFT code's."}, "values": {"host_band_gap_in_HSE06_eV": 6.08, "stable_charges": [4, 2, 1, 0, -2, -3, -4], "further_charges_may_be_stable": true, "transition_levels": [{"charges": "+4/+2", "above_valence_band_eV": 1.21, "below_conduction_band_eV": 4.87}, {"charges": "+2/+1", "above_valence_band_eV": 2.47, "below_conduction_band_eV": 3.61}, {"charges": "+1/0", "above_valence_band_eV": 2.79, "below_conduction_band_eV": 3.29}, {"charges": "0/-2", "above_valence_band_eV": 4.38, "below_conduction_band_eV": 1.7}, {"charges": "-2/-3", "above_valence_band_eV": 5.29, "below_conduction_band_eV": 0.79}, {"charges": "-3/-4", "above_valence_band_eV": 5.32, "below_conduction_band_eV": 0.77}], "formation_energy_with_fermi_level_at_valence_band_top_eV": {"+4": -2.13, "+3": -0.82, "+2": 0.3, "+1": 2.77, "0": 5.56, "-1": 10.42, "-2": 14.33, "-3": 19.63, "-4": 24.94}, "formation_energy_with_fermi_level_in_mid_gap_eV": 5.56, "growth_for_these_energies": {"favours_the_defect": "most", "chemical_potentials_from_elements_at_0_K_eV": {"Pd": 0.0}, "in_equilibrium_with": ["elemental Pd"]}, "unpaired_electrons": {"+4": 0, "+2": 0, "+1": 1, "0": 0, "-2": 0, "-3": 1, "-4": 0}, "capture_of_a_carrier": {"charge_before": 1, "captures": "electron", "zero_phonon_line_eV": 3.29, "relaxation_energy_eV": 1.38, "mean_phonon_energy_meV": 55, "huang_rhys_factor": null, "classical_barrier_to_nonradiative_capture_eV": 0.67, "emission_peak_if_radiative_eV": 1.91, "emission_width_at_300_K_eV": 0.73}}, "bader_charges": {"method": "Bader's partition of r²SCAN's density in our DFT code, on VASP's structures and spins, in units of e. They are usually much smaller than formal charges.", "by_the_cell's_charge": {"+4": {"guest": 1.35, "nearest_neighbours": [{"element": "O", "count": 6, "mean_charge": -1.17, "in_the_perfect_crystal": -1.37}]}, "+2": {"guest": 0.76, "nearest_neighbours": [{"element": "O", "count": 5, "mean_charge": -1.25, "in_the_perfect_crystal": -1.37}]}, "+1": {"guest": 0.45, "nearest_neighbours": [{"element": "O", "count": 5, "mean_charge": -1.3, "in_the_perfect_crystal": -1.37}]}, "0": {"guest": 0.09, "nearest_neighbours": [{"element": "Hf", "count": 3, "mean_charge": 2.61, "in_the_perfect_crystal": 2.74}, {"element": "O", "count": 4, "mean_charge": -1.31, "in_the_perfect_crystal": -1.36}]}, "−2": {"guest": -0.84, "nearest_neighbours": [{"element": "Hf", "count": 3, "mean_charge": 2.54, "in_the_perfect_crystal": 2.74}, {"element": "O", "count": 5, "mean_charge": -1.33, "in_the_perfect_crystal": -1.37}]}, "−3": {"guest": -1.07, "nearest_neighbours": [{"element": "Hf", "count": 3, "mean_charge": 2.48, "in_the_perfect_crystal": 2.74}, {"element": "O", "count": 4, "mean_charge": -1.33, "in_the_perfect_crystal": -1.37}]}, "−4": {"guest": -1.33, "nearest_neighbours": [{"element": "Hf", "count": 3, "mean_charge": 2.42, "in_the_perfect_crystal": 2.74}, {"element": "O", "count": 3, "mean_charge": -1.32, "in_the_perfect_crystal": -1.37}]}}}, "second_code": {"method": "Our DFT code repeated the stable states in r²SCAN as single points on VASP's structures and spins, with its own PAW files and its own energies of the elements. It then searched each for a lower electronic state, with the spin free and the atoms held. The structures, the band edges, any change in a larger supercell and any hydrogen-like estimate are taken from the first calculation, so those aren't checked.", "levels_above_valence_band": {"(+4/+2)": {"VASP_eV": 1.21, "dft_eV": 1.16, "difference_as_percent_of_the_gap": -0.9}, "(+2/+1)": {"VASP_eV": 2.47, "dft_eV": 2.46, "difference_as_percent_of_the_gap": -0.2}, "(+1/0)": {"VASP_eV": 2.79, "dft_eV": 2.78, "difference_as_percent_of_the_gap": -0.2}, "(0/−2)": {"VASP_eV": 4.38, "dft_eV": 4.41, "difference_as_percent_of_the_gap": 0.5}, "(−2/−3)": {"VASP_eV": 5.29, "dft_eV": 5.3, "difference_as_percent_of_the_gap": 0.1}, "(−3/−4)": {"VASP_eV": 5.32, "dft_eV": 5.33, "difference_as_percent_of_the_gap": 0.3}}, "formation_energy_from_the_elements_in_mid_gap": {"VASP_eV": 5.5, "dft_eV": 5.56, "difference_as_percent": 1.1}, "search_by_charge": {"+4": "It found no state more than 0.05 eV lower.", "+2": "It found no state more than 0.05 eV lower.", "+1": "It found no state more than 0.05 eV lower.", "0": "It found no state more than 0.05 eV lower.", "−2": "It found no state more than 0.05 eV lower.", "−3": "It found no state more than 0.05 eV lower.", "−4": "It found no state more than 0.05 eV lower."}}, "g0w0": {"method": "Our DFT code ran G₀W₀ from r²SCAN, without spin–orbit coupling, on the host's own cell, with a k-mesh of 3×3×3, and on the defect's closed shells, with the supercell's 96 sites and one k-point. A closed shell's quasiparticle gives the level with the atoms held, and our own code corrects that for the cell's size, taking its charge as a point. VASP's energy of the relaxation that follows is added where an electron leaves, and subtracted where one arrives. A level that takes several electrons at once is the mean of its steps. These levels weren't converged in the cell's size or checked against measurements, and a d or f level can depend strongly on the functional from which G₀W₀ starts.", "host's_gap_eV": 6.45, "levels": {"(+4/+2)": {"r²SCAN's_level_as_percent_of_HSE06's_gap": 20, "G₀W₀'s_level_above_its_valence_band_eV": 1.16, "as_percent_of_its_gap": 18, "steps": [{"from_charge": 4, "to_charge": 3, "G₀W₀'s_level_with_the_atoms_held_eV": 2.88, "r²SCAN's_relaxation_energy_eV": 1.28, "change_in_a_larger_supercell_eV": -0.34}, {"from_charge": 2, "to_charge": 3, "G₀W₀'s_level_with_the_atoms_held_eV": 0.31, "r²SCAN's_relaxation_energy_eV": 1.08, "change_in_a_larger_supercell_eV": -0.33}]}, "(+2/+1)": {"r²SCAN's_level_as_percent_of_HSE06's_gap": 41, "G₀W₀'s_level_above_its_valence_band_eV": 2.46, "as_percent_of_its_gap": 38, "steps": [{"from_charge": 2, "to_charge": 1, "G₀W₀'s_level_with_the_atoms_held_eV": 3.78, "r²SCAN's_relaxation_energy_eV": 1.26, "change_in_a_larger_supercell_eV": -0.06}]}, "(+1/0)": {"r²SCAN's_level_as_percent_of_HSE06's_gap": 46, "G₀W₀'s_level_above_its_valence_band_eV": 2.88, "as_percent_of_its_gap": 45, "steps": [{"from_charge": 0, "to_charge": 1, "G₀W₀'s_level_with_the_atoms_held_eV": 1.44, "r²SCAN's_relaxation_energy_eV": 1.44, "change_in_a_larger_supercell_eV": -0.01}]}, "(0/−2)": {"r²SCAN's_level_as_percent_of_HSE06's_gap": 72, "G₀W₀'s_level_above_its_valence_band_eV": 4.64, "as_percent_of_its_gap": 72, "steps": [{"from_charge": 0, "to_charge": -1, "G₀W₀'s_level_with_the_atoms_held_eV": 6.26, "r²SCAN's_relaxation_energy_eV": 0.95, "change_in_a_larger_supercell_eV": -0.06}, {"from_charge": -2, "to_charge": -1, "G₀W₀'s_level_with_the_atoms_held_eV": 2.9, "r²SCAN's_relaxation_energy_eV": 1.2, "change_in_a_larger_supercell_eV": -0.07}]}, "(−2/−3)": {"r²SCAN's_level_as_percent_of_HSE06's_gap": 87, "G₀W₀'s_level_above_its_valence_band_eV": 5.61, "as_percent_of_its_gap": 87, "steps": [{"from_charge": -2, "to_charge": -3, "G₀W₀'s_level_with_the_atoms_held_eV": 6.32, "r²SCAN's_relaxation_energy_eV": 0.62, "change_in_a_larger_supercell_eV": -0.09}]}, "(−3/−4)": {"r²SCAN's_level_as_percent_of_HSE06's_gap": 87, "G₀W₀'s_level_above_its_valence_band_eV": 5.52, "as_percent_of_its_gap": 86, "steps": [{"from_charge": -4, "to_charge": -3, "G₀W₀'s_level_with_the_atoms_held_eV": 4.87, "r²SCAN's_relaxation_energy_eV": 0.63, "change_in_a_larger_supercell_eV": 0.02}]}}}}, "HSE06": {"method": {"name": "HSE06 supercell at one k-point, with the atoms relaxed from where r²SCAN left them after a search in PBEsol, and from the structures that were supplied afterwards, and corrected for its size, with r²SCAN's changes of energy in a larger supercell of 192 atoms", "program": "Our DFT code, after the semilocal runs in VASP 6.6.1, with our own scripts for the search, the relaxations and the size correction", "known_error": "As it's run here, against 9 measured levels of interstitials (all in Si or Ge), this method was 0.13 eV off on average, or 12% of the gap (28% at worst), where guessing mid-gap is 26% off. Any that it didn't find in the gap (2) count as at its edge. That missed our pass mark, since it lacked over a fifth of the levels. It gave no value for 1 more. As it's run here, against 33 measured levels of 4d and 5d metals on a site (21 in Si or Ge), this method was 0.12 eV off on average, or 10% of the gap (32% at worst), and mostly too high, where guessing mid-gap is 26% off. Any that it didn't find in the gap (6) count as at its edge. That passed our mark. The tests of the method as it's run here weren't blind: the calculation, and our rules for which values count, were refined after results on those cases had been seen, though nothing was fitted to them."}, "values": {"host_band_gap_eV": 6.09, "stable_charges": [4, 2, 1, 0, -2, -3, -4], "further_charges_may_be_stable": true, "transition_levels": [{"charges": "+4/+2", "above_valence_band_eV": 1.07, "below_conduction_band_eV": 5.02}, {"charges": "+2/+1", "above_valence_band_eV": 2.46, "below_conduction_band_eV": 3.63}, {"charges": "+1/0", "above_valence_band_eV": 2.94, "below_conduction_band_eV": 3.15}, {"charges": "0/-2", "above_valence_band_eV": 4.55, "below_conduction_band_eV": 1.54}, {"charges": "-2/-3", "above_valence_band_eV": 5.37, "below_conduction_band_eV": 0.72}, {"charges": "-3/-4", "above_valence_band_eV": 5.45, "below_conduction_band_eV": 0.65}], "capture_of_a_carrier": {"charge_before": 1, "captures": "electron", "zero_phonon_line_eV": 3.15, "relaxation_energy_eV": 1.41, "mean_phonon_energy_meV": 60, "huang_rhys_factor": null, "classical_barrier_to_nonradiative_capture_eV": 0.54, "emission_peak_if_radiative_eV": 1.74, "emission_width_at_300_K_eV": 0.76}}}, "DD-RSH-CAM": {"method": {"name": "DD-RSH-CAM supercell at one k-point, with the atoms relaxed from where r²SCAN left them after a search in PBEsol, and from the structures that were supplied afterwards, and corrected for its size, with r²SCAN's changes of energy in a larger supercell of 192 atoms", "program": "Our DFT code, after the semilocal runs in VASP 6.6.1, with our own scripts for the search, the relaxations and the size correction", "known_error": "As it's run here, against 9 measured levels of interstitials (all in Si or Ge), this method was 0.23 eV off on average, or 20% of the gap (54% at worst), and mostly too high, where guessing mid-gap is 26% off. Any that it didn't find in the gap (2) count as at its edge. That missed our pass mark, since it lacked over a fifth of the levels. It gave no value for 1 more. As it's run here, against 31 measured levels of 4d and 5d metals on a site (21 in Si or Ge), this method was 0.17 eV off on average, or 13% of the gap (32% at worst), and mostly too high, where guessing mid-gap is 25% off. Any that it didn't find in the gap (6) count as at its edge. That passed our mark. It gave no value for 2 more. The tests of the method as it's run here weren't blind: the calculation, and our rules for which values count, were refined after results on those cases had been seen, though nothing was fitted to them."}, "values": {"host_band_gap_eV": 7.12, "stable_charges": [4, 2, 1, 0, -2, -3, -4], "further_charges_may_be_stable": true, "transition_levels": [{"charges": "+4/+2", "above_valence_band_eV": 1.69, "below_conduction_band_eV": 5.44}, {"charges": "+2/+1", "above_valence_band_eV": 3.02, "below_conduction_band_eV": 4.11}, {"charges": "+1/0", "above_valence_band_eV": 3.79, "below_conduction_band_eV": 3.34}, {"charges": "0/-2", "above_valence_band_eV": 5.25, "below_conduction_band_eV": 1.87}, {"charges": "-2/-3", "above_valence_band_eV": 6.07, "below_conduction_band_eV": 1.05}, {"charges": "-3/-4", "above_valence_band_eV": 6.13, "below_conduction_band_eV": 0.99}], "capture_of_a_carrier": {"charge_before": 0, "captures": "hole", "zero_phonon_line_eV": 3.79, "relaxation_energy_eV": 1.84, "mean_phonon_energy_meV": 41, "huang_rhys_factor": 44.7, "classical_barrier_to_nonradiative_capture_eV": 0.51, "emission_peak_if_radiative_eV": 1.94, "emission_width_at_300_K_eV": 0.8}}}}, "agreement": "The functionals r²SCAN, HSE06 and DD-RSH-CAM agree that this defect can turn positive (a donor level) or negative (an acceptor level), and that it is stable at a charge of +4, +2, +1, 0, −2, −3 and −4. A level counts here however deep it is, and needn't dope the crystal. Further charges may be stable in each. Of the levels that can be compared, (+1/0) differs most: r²SCAN, HSE06 and DD-RSH-CAM put it 46%, 48% and 53% of the way up their gaps, and differ by 7% of the gap. These results aren't independent: they share the structures that were supplied, the hybrids otherwise start from r²SCAN's structures and spins, or from each other's, and try no other charge, and r²SCAN takes HSE06's band edges.", "formation_energy_from_the_elements_in_mid_gap": {"about": "The guest comes from its element at 0 K, and any atom that it replaces returns to its own, so no compound limits their chemical potentials. The Fermi level is in the middle of HSE06's gap, and each method has its own lowest charge there. The elements have r²SCAN's structures and magnetic orders in each method, but for weak moments and moves worth under 0.05 eV, and any change that r²SCAN found in a larger supercell is added in each. Unless it's noted otherwise, the r²SCAN and rev-vdW-DF2 values are VASP's, shifted by our DFT code's difference from it on single points in r²SCAN. The HSE06 value comes from the same code and supercells as its levels, with no dispersion forces. The rev-vdW-DF2 value comes from single points in VASP on r²SCAN's structures and spins, at each charge within 0.5 eV of the lowest in r²SCAN. HSE06's and rev-vdW-DF2's formation energies haven't been checked against measurements. HSE06's value rests on elemental Pd, and a hybrid is poorly suited to a metal with partly filled d bands.", "r²SCAN": {"program": "VASP, shifted towards our DFT code", "charge": 0, "energy_eV": 5.56}, "HSE06": {"program": "our DFT code", "charge": 0, "energy_eV": 5.44, "by_charge_with_fermi_level_at_valence_band_top_eV": {"+4": -2.11, "+2": 0.04, "+1": 2.5, "0": 5.44, "−2": 14.55, "−3": 19.92, "−4": 25.37}}, "rev-vdW-DF2": {"program": "VASP, shifted towards our DFT code", "charge": 0, "energy_eV": 5.45}, "agreement": {"on_the_sign": "they agree", "spread_eV": 0.12, "spread_as_percent_of_the_mean_size": 2}}, "explaining_quantities": {"about": "These are for the first supercell, and the charges that came out stable, except those whose energy is only an estimate. Each functional relaxes from the last one's structure, and stops once it's predicted to gain under 8 meV more (16 in r²SCAN, after its first step), so distances may be a few hundredths of an Å off its own minimum, or still the last one's. One k-point can split bonds that should be equal, by as much as 6% for a soft centre in a narrow gap, and so a splitting of that size doesn't show a real distortion. A guest's move off its site may be false too. Orbitals are Kohn–Sham ones at the supercell's one k-point, which misses the band edges, and count from that functional's own valence-band top with no correction for the cell's charge, so they aren't transition levels. The nearest atoms needn't all be bonded.", "host_band_edges_on_r²SCAN's_structure_with_the_mean_potentials_aligned": {"r²SCAN": {"valence_band_top_eV": 0.0, "conduction_band_bottom_eV": 4.9}, "HSE06": {"valence_band_top_eV": -0.73, "conduction_band_bottom_eV": 5.36}}, "host_static_permittivity_in_r²SCAN_principal_values": [19.2, 22.0, 23.7], "r²SCAN": {"moments_and_shares": "within VASP's atomic spheres", "by_charge": {"+4": {"nearest_atoms_Å": {"O": [1.95, 1.96, 1.98, 1.99, 2.0, 2.01]}, "largest_move_of_a_host_atom_Å": 0.78, "the_cell's_moment_μB": 0, "highest_filled_orbital": {"eV": -0.09, "percent_on_the_guest": 1}, "lowest_empty_orbital": {"eV": 1.99, "percent_on_the_guest": 50}}, "+2": {"nearest_atoms_Å": {"O": [1.95, 1.97, 2.0, 2.03, 2.38]}, "largest_move_of_a_host_atom_Å": 0.35, "the_cell's_moment_μB": 0, "highest_filled_orbital": {"eV": 0.63, "percent_on_the_guest": 45}, "lowest_empty_orbital": {"eV": 2.55, "percent_on_the_guest": 54}}, "+1": {"nearest_atoms_Å": {"O": [2.04, 2.05, 2.16, 2.17, 2.37]}, "largest_move_of_a_host_atom_Å": 0.34, "the_cell's_moment_μB": 1, "moment_on_the_guest_μB": 0.62, "highest_filled_orbital": {"eV": 1.58, "percent_on_the_guest": 53}, "lowest_empty_orbital": {"eV": 2.82, "percent_on_the_guest": 61}}, "0": {"nearest_atoms_Å": {"O": [2.16, 2.16, 2.23, 2.3], "Hf": [2.43, 2.47, 2.56]}, "largest_move_of_a_host_atom_Å": 0.8, "the_cell's_moment_μB": 0, "highest_filled_orbital": {"eV": 1.43, "percent_on_the_guest": 64}, "lowest_empty_orbital": {"eV": 4.76, "percent_on_the_guest": 21}}, "-2": {"nearest_atoms_Å": {"O": [2.28, 2.49, 2.49, 2.74, 2.78, 2.81], "Hf": [2.41, 2.52, 2.67, 2.84, 2.84]}, "largest_move_of_a_host_atom_Å": 2.77, "the_cell's_moment_μB": 0, "highest_filled_orbital": {"eV": 2.27, "percent_on_the_guest": 34}, "lowest_empty_orbital": {"eV": 4.61, "percent_on_the_guest": 16}}, "-3": {"nearest_atoms_Å": {"O": [2.3, 2.46, 2.7, 2.7], "Hf": [2.39, 2.52, 2.6, 2.86]}, "largest_move_of_a_host_atom_Å": 2.76, "the_cell's_moment_μB": 1, "moment_on_the_guest_μB": 0.12, "highest_filled_orbital": {"eV": 3.95, "percent_on_the_guest": 20}, "lowest_empty_orbital": {"eV": 4.5, "percent_on_the_guest": 17}}, "-4": {"nearest_atoms_Å": {"O": [2.28, 2.43, 2.73, 2.84], "Hf": [2.33, 2.49, 2.54]}, "largest_move_of_a_host_atom_Å": 2.77, "the_cell's_moment_μB": 0, "highest_filled_orbital": {"eV": 3.78, "percent_on_the_guest": 20}, "lowest_empty_orbital": {"eV": 4.97, "percent_on_the_guest": 4}}}}, "HSE06": {"moments_and_shares": "Hirshfeld's and Voronoi's, in our DFT code", "by_charge": {"+4": {"nearest_atoms_Å": {"O": [1.93, 1.94, 1.96, 1.97, 1.98, 1.98]}, "largest_move_of_a_host_atom_Å": 0.8, "the_cell's_moment_μB": 0, "highest_filled_orbital": {"eV": -0.09, "percent_on_the_guest": 0}, "lowest_empty_orbital": {"eV": 3.36, "percent_on_the_guest": 44}}, "+2": {"nearest_atoms_Å": {"O": [1.93, 1.95, 1.98, 2.02, 2.37]}, "largest_move_of_a_host_atom_Å": 0.35, "the_cell's_moment_μB": 0, "highest_filled_orbital": {"eV": 0.62, "percent_on_the_guest": 36}, "lowest_empty_orbital": {"eV": 4.08, "percent_on_the_guest": 48}}, "+1": {"nearest_atoms_Å": {"O": [2.03, 2.04, 2.16, 2.16, 2.36]}, "largest_move_of_a_host_atom_Å": 0.33, "the_cell's_moment_μB": 1, "moment_on_the_guest_μB": 0.63, "highest_filled_orbital": {"eV": 1.6, "percent_on_the_guest": 44}, "lowest_empty_orbital": {"eV": 4.34, "percent_on_the_guest": 54}}, "0": {"nearest_atoms_Å": {"O": [2.16, 2.16, 2.21, 2.29], "Hf": [2.43, 2.47, 2.56]}, "largest_move_of_a_host_atom_Å": 0.81, "the_cell's_moment_μB": 0, "highest_filled_orbital": {"eV": 1.49, "percent_on_the_guest": 55}, "lowest_empty_orbital": {"eV": 5.99, "percent_on_the_guest": 14}}, "-2": {"nearest_atoms_Å": {"O": [2.27, 2.46, 2.47, 2.74, 2.78, 2.81], "Hf": [2.42, 2.52, 2.69, 2.81, 2.82]}, "largest_move_of_a_host_atom_Å": 2.77, "the_cell's_moment_μB": 0, "highest_filled_orbital": {"eV": 2.8, "percent_on_the_guest": 32}, "lowest_empty_orbital": {"eV": 5.71, "percent_on_the_guest": 14}}, "-3": {"nearest_atoms_Å": {"O": [2.28, 2.44, 2.68, 2.69], "Hf": [2.38, 2.51, 2.6]}, "largest_move_of_a_host_atom_Å": 2.75, "the_cell's_moment_μB": 1, "moment_on_the_guest_μB": 0.14, "highest_filled_orbital": {"eV": 4.49, "percent_on_the_guest": 19}, "lowest_empty_orbital": {"eV": 5.49, "percent_on_the_guest": 16}}, "-4": {"nearest_atoms_Å": {"O": [2.26, 2.41, 2.72], "Hf": [2.35, 2.5, 2.56]}, "largest_move_of_a_host_atom_Å": 2.76, "the_cell's_moment_μB": 0, "highest_filled_orbital": {"eV": 4.39, "percent_on_the_guest": 19}, "lowest_empty_orbital": {"eV": 6.14, "percent_on_the_guest": 4}}}}, "DD-RSH-CAM": {"moments_and_shares": "Hirshfeld's and Voronoi's, in our DFT code", "by_charge": {"+4": {"nearest_atoms_Å": {"O": [1.92, 1.93, 1.95, 1.96, 1.97, 1.97]}, "largest_move_of_a_host_atom_Å": 0.81, "the_cell's_moment_μB": 0, "highest_filled_orbital": {"eV": -0.11, "percent_on_the_guest": 0}, "lowest_empty_orbital": {"eV": 4.59, "percent_on_the_guest": 44}}, "+2": {"nearest_atoms_Å": {"O": [1.93, 1.94, 1.97, 2.01, 2.38]}, "largest_move_of_a_host_atom_Å": 0.35, "the_cell's_moment_μB": 0, "highest_filled_orbital": {"eV": 0.59, "percent_on_the_guest": 33}, "lowest_empty_orbital": {"eV": 5.39, "percent_on_the_guest": 48}}, "+1": {"nearest_atoms_Å": {"O": [2.03, 2.05, 2.15, 2.16, 2.37]}, "largest_move_of_a_host_atom_Å": 0.32, "the_cell's_moment_μB": 1, "moment_on_the_guest_μB": 0.67, "highest_filled_orbital": {"eV": 1.44, "percent_on_the_guest": 41}, "lowest_empty_orbital": {"eV": 5.81, "percent_on_the_guest": 52}}, "0": {"nearest_atoms_Å": {"O": [2.16, 2.17, 2.22, 2.29, 2.7], "Hf": [2.43, 2.47, 2.55]}, "largest_move_of_a_host_atom_Å": 0.81, "the_cell's_moment_μB": 0, "highest_filled_orbital": {"eV": 1.51, "percent_on_the_guest": 54}, "lowest_empty_orbital": {"eV": 7.02, "percent_on_the_guest": 14}}, "-2": {"nearest_atoms_Å": {"O": [2.28, 2.47, 2.48, 2.73, 2.78, 2.8], "Hf": [2.42, 2.52, 2.69, 2.82, 2.83]}, "largest_move_of_a_host_atom_Å": 2.78, "the_cell's_moment_μB": 0, "highest_filled_orbital": {"eV": 3.2, "percent_on_the_guest": 33}, "lowest_empty_orbital": {"eV": 6.7, "percent_on_the_guest": 14}}, "-3": {"nearest_atoms_Å": {"O": [2.29, 2.45, 2.69, 2.7], "Hf": [2.38, 2.51, 2.61, 2.86]}, "largest_move_of_a_host_atom_Å": 2.76, "the_cell's_moment_μB": 1, "moment_on_the_guest_μB": 0.14, "highest_filled_orbital": {"eV": 4.89, "percent_on_the_guest": 20}, "lowest_empty_orbital": {"eV": 6.48, "percent_on_the_guest": 16}}, "-4": {"nearest_atoms_Å": {"O": [2.27, 2.42, 2.71], "Hf": [2.35, 2.49, 2.56]}, "largest_move_of_a_host_atom_Å": 2.76, "the_cell's_moment_μB": 0, "highest_filled_orbital": {"eV": 4.8, "percent_on_the_guest": 20}, "lowest_empty_orbital": {"eV": 7.15, "percent_on_the_guest": 5}}}}}, "structure": {"host": {"relaxed_in": "r²SCAN", "relaxed_by": "our DFT code", "cell": {"a": 5.246, "b": 5.03, "c": 5.059}, "sites": [["Hf", "4a", 0.0325, 0.2329, 0], ["O", "4a", 0.1329, 0.4299, 0.3604], ["O", "4a", 0.2322, 0.9611, 0.75]], "starting_structure": "a calculated one from the Materials Project"}, "defect_in_r²SCAN": {"supercell_vectors_Å": [[10.492, 0.0, 0.0], [5.246, -10.06, 0.0], [5.246, 0.0, -10.118]], "the_16_nearest_atoms_from_the_guest_by_charge_Å": {"+4": [["O", -1.4, 0.94, -0.99], ["O", 0.25, -1.23, -1.5], ["O", -1.36, -1.13, 0.91], ["O", 1.21, -1.31, 0.89], ["O", -0.08, 1.41, 1.42], ["O", 1.24, 1.36, -0.8], ["Hf", 2.67, -0.14, -0.03], ["Hf", -0.65, 2.75, -0.22], ["Hf", -0.59, -2.76, -0.2], ["Hf", -1.0, 0.04, 2.71], ["Hf", -1.04, -0.24, -2.88], ["O", -2.24, -1.51, -1.48], ["Hf", -3.21, -0.18, -0.17], ["O", -2.66, 0.86, 1.66], ["O", 2.69, 0.91, 1.73], ["O", -0.05, 1.45, -3.46]], "+2": [["O", 1.12, -1.32, 0.9], ["O", -1.31, 0.99, -1.08], ["O", 0.44, -1.21, -1.53], ["O", 0.05, 1.4, 1.48], ["O", 1.47, 1.61, -0.95], ["Hf", 2.55, -0.11, -0.21], ["O", -1.78, -1.63, 1.11], ["Hf", -0.93, -0.2, 2.5], ["Hf", -0.44, -2.69, -0.17], ["Hf", -0.4, 2.72, -0.31], ["O", -2.06, -1.46, -1.51], ["Hf", -0.82, -0.21, -2.91], ["O", -2.53, 0.8, 1.57], ["Hf", -3.11, -0.19, -0.23], ["O", 2.81, 0.84, 1.59], ["O", 0.58, -1.21, 3.5]], "+1": [["O", -1.33, 0.97, -1.21], ["O", 1.16, -1.45, 0.88], ["O", 0.13, 1.46, 1.59], ["O", 0.6, -1.32, -1.62], ["O", 1.51, 1.53, -0.99], ["Hf", 2.54, -0.22, -0.25], ["Hf", -0.84, -0.24, 2.44], ["O", -1.72, -1.71, 1.08], ["Hf", -0.35, 2.63, -0.33], ["Hf", -0.34, -2.71, -0.22], ["O", -1.96, -1.54, -1.54], ["O", -2.46, 0.75, 1.53], ["Hf", -0.74, -0.27, -2.91], ["Hf", -3.01, -0.25, -0.27], ["O", 2.85, 0.75, 1.54], ["O", 0.66, -1.27, 3.46]], "0": [["O", 0.05, 1.05, 1.88], ["O", -1.37, 0.44, -1.61], ["O", 1.03, -1.93, 0.45], ["O", 1.39, 1.06, -1.5], ["Hf", -0.94, -0.72, 2.13], ["Hf", -0.48, 2.24, -0.92], ["Hf", 2.33, -0.74, -0.75], ["O", 0.65, -1.7, -2.01], ["O", -2.56, 0.27, 1.15], ["O", -1.8, -2.15, 0.64], ["O", 2.72, 0.27, 1.11], ["Hf", -0.39, -3.05, -0.67], ["Hf", -3.03, -0.7, -0.69], ["Hf", 1.88, 1.96, 1.87], ["O", 0.8, 3.24, 0.49], ["O", -1.96, -2.04, -1.94]], "-2": [["O", 1.86, 0.28, -1.29], ["Hf", 0.13, 2.37, 0.44], ["O", 1.32, -1.55, 1.43], ["O", 0.8, -2.01, -1.23], ["Hf", -0.13, -0.61, -2.44], ["Hf", -2.58, -0.62, 0.33], ["O", -1.66, -1.96, -0.96], ["O", 2.14, 1.64, 0.7], ["O", 0.43, 1.28, 2.46], ["Hf", -0.31, -0.58, 2.76], ["Hf", 2.79, -0.34, 0.4], ["O", -1.37, -2.07, 1.57], ["Hf", -0.02, -3.02, 0.28], ["O", -2.15, 0.31, 2.24], ["O", 0.62, 1.11, -3.17], ["O", -1.46, 3.06, -0.98]], "-3": [["O", 1.95, 0.33, -1.17], ["Hf", 0.24, 2.31, 0.58], ["O", 0.89, -1.98, -1.16], ["Hf", -0.05, -0.61, -2.45], ["Hf", -2.49, -0.63, 0.41], ["O", 1.46, -1.65, 1.55], ["O", -1.58, -2.02, -0.85], ["Hf", -0.19, -0.56, 2.8], ["Hf", 2.81, -0.34, 0.52], ["O", 2.25, 1.67, 0.84], ["O", -1.28, -2.08, 1.66], ["O", 0.52, 1.36, 2.65], ["Hf", 0.08, -3.01, 0.36], ["O", -2.05, 0.3, 2.33], ["O", 0.74, 1.1, -3.12], ["O", -3.27, 1.08, -0.31]], "-4": [["O", 1.99, 0.35, -1.07], ["Hf", 0.29, 2.21, 0.7], ["O", 0.91, -1.98, -1.08], ["Hf", -0.06, -0.62, -2.41], ["Hf", -2.4, -0.66, 0.49], ["O", -1.56, -2.11, -0.75], ["O", 1.51, -1.75, 1.66], ["Hf", 2.77, -0.36, 0.63], ["Hf", -0.12, -0.57, 2.83], ["O", 2.31, 1.68, 0.96], ["O", -1.25, -2.12, 1.77], ["Hf", 0.11, -3.01, 0.44], ["O", -2.01, 0.28, 2.41], ["O", 0.54, 1.37, 2.78], ["O", 0.79, 1.06, -3.06], ["O", -3.27, 1.04, -0.19]]}}}, "notes": {"on all the methods": ["Charges from +4 to −4 were calculated, in a supercell of 96 atoms whose images lie 10.5 Å apart. There, at one mean-value k-point, away from Γ, VASP relaxed 171 defect structures with PBEsol, and then, with r²SCAN, the best at each charge that the defect held. A relaxation stops, often at its first step in the second functional, once it is predicted to gain under 4 meV more in the first or 8 meV in the second (16 after its first step), and that gain is counted. One that runs out of steps may have up to 50 meV left. The size correction (after Kumagai and Oba) uses a static permittivity of 19 to 24 by axis. Of the structures in PBEsol, 108 began from random places, at charges of +4, +3, +2, +1, 0, −1, −2, −3 and −4. Where PBEsol left other forms near the best there, the lowest few were relaxed in r²SCAN too. Last, twelve in PBEsol began from the best structure of a nearby charge. That stage, with its finds carried to nearby charges, lowered the first supercell's own state by 0.18 eV at −2 and 0.59 eV at −4. After all that, three more structures were supplied, since other runs of ours suggested a lower state or a further stable charge. At −2, −3 and −4 there were three that we had reached by relaxations, at this charge or others, from a starting structure with the guest in a host atom's place and that atom beside it. Each was relaxed in r²SCAN in the first supercell and, if it was sound there, in the larger one, which decides. That lowered r²SCAN's own state by 0.54 eV at −2, 0.68 eV at −3 and 0.86 eV at −4. Each form that we had reached so was also tried in PBEsol at any nearby charge where it seemed promising, and only the best were supplied.", "No charge more positive than +4 was calculated, though it may reach one, so a level may be missing, and the formation energy too high.", "But for what was supplied, only its likeliest places and some random ones were calculated, so a lower one may have been missed.", "A guest that takes a host atom's site, and leaves that atom between the others, can count as this defect too, but the search often misses such forms. The values aren't compared with those of the two as separate defects, which may cost less.", "Only the nearest neighbours are listed, so longer bonds may be left out.", "Every value leaves out spin–orbit coupling, which in r²SCAN narrows the host's gap by 0.05 eV (1%).", "The host was relaxed with its symmetry kept. On a coarser k-mesh that both codes took, VASP's gap with the supercell's PAW files differs from our DFT code's in HSE06 by −0.092 eV (−1.5%), and in DD-RSH-CAM by −0.169 eV (−2.4%). The conduction-band bottom is set by our DFT code's gap, so depths below it from VASP's cells would change by as much against VASP's own.", "DD-RSH-CAM's share of exact exchange comes from the electronic permittivity in r²SCAN, and wasn't made self-consistent. Fitted to the screening in the random-phase approximation on r²SCAN's bands, its inverse range is 1.53 Å⁻¹.", "The search can still miss a lower structure. In 91 settled defects of a random sample, twelve further random starting structures at each charge that they held lowered the least energy at some Fermi level by over 0.1 eV in 11, in r²SCAN's first supercell. The median of those falls was 0.4 eV (17% of the gap), and the largest 1.9 eV. Counting unstable charges too, 27 of 424 states fell by over 0.1 eV. This record's values include no such further random structures.", "At a charge of −2, the stage with random starts replaced the search's earlier state, for a gain of under 0.5 eV. That earlier state didn't go on to any larger supercell or hybrid, where it could be the lower. ", "To scale any error here, 0.1 eV is 1.6% of this crystal's gap in HSE06. The tests and other runs of ours that the methods' notes cite mostly used earlier builds of the programs."], "on r²SCAN": ["Aligned by the mean electrostatic potential, HSE06's valence-band top lies 0.73 eV below r²SCAN's, and its conduction-band bottom 0.46 eV above r²SCAN's, whose gap is 4.90 eV with the supercell's settings. Unless it is said below, a deep level stays put while those edges move, so its depth changes by that edge's shift.", "With r²SCAN, VASP also relaxed the states that are stable or nearly so in a larger supercell, of 192 atoms whose images lie 14.3 Å apart, and corrected them likewise. That changed their energies by +0.68 eV at +4, +0.35 eV at +3, +0.01 eV at +2, −0.05 eV at +1, −0.05 eV at 0, −0.11 eV at −1, −0.19 eV at −2, −0.28 eV at −3 and −0.26 eV at −4. The results include those changes, while the structures and the relaxation that follows a capture are the first cell's. Any other charge takes the change of the nearest one that was repeated. Counting from the valence-band top, the first cell alone gave (+4/+2) at 1.55 eV; (+2/+1) at 2.53 eV; (+1/0) at 2.80 eV; (0/−2) at 4.45 eV; (−2/−4) at 5.34 eV. A still larger cell might move (+4/+2) by up to as much again, either way.", "The level (+4/+2) takes more than one electron at once, but there the charge +3 lies 0.09 eV higher, so near that a negative U isn't shown. The level (0/−2) takes more than one electron at once (negative U), and there the charge −1 lies 0.48 eV higher.", "At a charge of +2, it has 5 O at 1.95 to 2.38 Å. At a charge of +1, with one unpaired electron and 59% of the atoms' spin on one Pd, it has 5 O at 2.04 to 2.37 Å. At a charge of +4, it has 6 O at 1.95 to 2.01 Å, and 4 O atoms have moved 0.6 to 0.8 Å off their sites. At a charge of 0, it has 4 O at 2.16 to 2.30 Å and 3 Hf at 2.43 to 2.56 Å, and one O atom has moved 0.8 Å away from it. At a charge of −2, it has 5 O at 2.28 to 2.78 Å and 3 Hf at 2.41 to 2.67 Å, and one O atom has moved 2.8 Å off its site.", "At a charge of +1 the defect can capture an electron from the conduction-band bottom, which frees 3.29 eV. The atoms then move, by 9.0 amu^½ Å in mass-weighted distance, and give 1.38 eV to phonons, so the emission peaks at 1.91 eV. Of that relaxation, 0.31 eV is the correction for the cell's size, mostly for the ions' polarisation beyond it. The motion and its forces are only those within the cell. By the forces that set off that motion, the phonons' mean energy is 55 meV. That makes the band 0.65 eV wide at half its height in the cold, and 0.73 eV at 300 K. The two states' parabolas cross 0.67 eV up, which is the classical barrier to capture without light. Any error in HSE06's gap passes into these energies. Stiff modes rule the phonons' mean energy, and far softer ones the atoms' motion, so that Huang–Rhys factor can't be trusted. This isn't the light of a transition within Pd's own d or f shells, which wasn't calculated. The electron is taken from its band's edge, though by this method it first traps itself in this crystal, by 0.36 eV, which would lower the zero-phonon line by as much. In our tests of an earlier version of this method in GaN, emission peaks were 0.15 to 0.9 eV too low, or 4 to 26% of its gap.", "Where Pd has a partly filled d or f shell, its levels are less sure, since r²SCAN misplaces such a shell. The study stops at a charge of −4, though the defect may have room for more electrons. So a level may be missing, and the formation energy too high where the Fermi level is high.", "With the Fermi level less than 0.53 eV above the valence-band top its energy is below zero, so it would form until it had pushed the Fermi level back.", "The size correction reaches 1.8 eV in the first supercell, so the energy at a charge of +4 is less sure. The charge −3 is stable by only 0.01 eV, which is within this method's error, so it may not be stable at all. Its structure at a charge of −3 and −4 isn't described here, and may differ by bonds that are broken or made. HSE06 often makes so wide a gap too narrow, by a few tenths of an eV or, in the widest, by over 2 eV, so levels may lie further from one edge or both than is given, and one just inside the true gap may be missed. The edges' error also passes into the formation energies of charged states, and of those with a shallow or localised carrier.", "The chemical potentials rest on energies at 0 K in r²SCAN, by our DFT code, of the elements, the host and any competing phases, each relaxed within its symmetry and searched for lower magnetic states in small cells. Those phases were picked from lists of known and predicted crystals by earlier calculations and learned potentials' estimates, so one may have been missed. Unmeasured cells that seem to be only the host with a little of the guest weren't counted."], "on HSE06": ["Our DFT code then relaxed the perfect cell and twelve of the defect's structures in HSE06, on the same lattice. The perfect cell's atoms moved by up to 0.01 Å, which gained 0.01 eV, and the defect's structures were given the same moves beforehand. The valence-band top and the gap of 6.09 eV are HSE06's by our DFT code for the crystal's own cell, whose atoms were relaxed likewise, but on a k-mesh and with its symmetry kept. That widened the gap by 0.01 eV.", "At each structure's end our DFT code searched for a lower electronic state, with the net spin free. The atoms were held in that search, so it can miss a state that is lower only once they have moved. For the states that count it found none more than 0.03 eV lower.", "Last, this hybrid relaxed the defect straight from each supplied structure. At −2, −3 and −4 that gave the state that counts, whose gain on relaxing is from there.", "With r²SCAN, VASP also relaxed the states that are stable or nearly so in a larger supercell, of 192 atoms whose images lie 14.3 Å apart, and corrected them likewise. That changed their energies by +0.68 eV at +4, +0.35 eV at +3, +0.01 eV at +2, −0.05 eV at +1, −0.05 eV at 0, −0.11 eV at −1, −0.19 eV at −2, −0.28 eV at −3 and −0.26 eV at −4. HSE06 wasn't run in that cell, and its energies at those charges are given the same changes. A still larger cell might move a level by up to as much again, either way. Any other charge takes the change of the nearest one that was repeated.", "As the Fermi level rises through the gap, the defect's charge goes from +4 to +2, then +1, then 0, then −2, then −3, then −4. (+4/+2) lies 1.07 eV above the valence-band top and 5.02 eV below the conduction-band bottom. It takes more than one electron at once (negative U), and there the charge +3 lies 0.18 eV higher. (+2/+1) lies 2.46 eV above the valence-band top and 3.63 eV below the conduction-band bottom. (+1/0) lies 2.94 eV above the valence-band top and 3.15 eV below the conduction-band bottom. (0/−2) lies 4.55 eV above the valence-band top and 1.54 eV below the conduction-band bottom. It takes more than one electron at once (negative U), and there the charge −1 lies 0.49 eV higher. (−2/−3) lies 5.37 eV above the valence-band top and 0.72 eV below the conduction-band bottom. (−3/−4) lies 5.45 eV above the valence-band top and 0.65 eV below the conduction-band bottom.", "Counting from the valence-band top, the study from r²SCAN's energies, in HSE06's gap of 6.08 eV on r²SCAN's structure, has (+4/+2) at 1.21 eV; (+2/+1) at 2.47 eV; (+1/0) at 2.79 eV; (0/−2) at 4.38 eV; (−2/−3) at 5.29 eV; (−3/−4) at 5.32 eV.", "At a charge of +2, it has 4 O at 1.93 to 2.02 Å. At a charge of +1, with one unpaired electron and 61% of the atoms' spin on one Pd, it has 5 O at 2.03 to 2.36 Å. At a charge of +4, it has 6 O at 1.93 to 1.98 Å, and 3 O atoms have moved 0.7 to 0.8 Å off their sites. At a charge of 0, it has 4 O at 2.16 to 2.29 Å and 3 Hf at 2.43 to 2.56 Å, and one O atom has moved 0.8 Å away from it. At a charge of −2, it has 4 O at 2.27 to 2.74 Å and 3 Hf at 2.42 to 2.69 Å, and one O atom has moved 2.8 Å off its site.", "The defect's own relaxation in HSE06 gained 0.06 eV at +4, 0.05 eV at +3, 0.03 eV at +2, 0.03 eV at +1, 0.02 eV at 0, 0.02 eV at −1, 0.02 eV at −2, 0.02 eV at −3 and 0.02 eV at −4.", "At a charge of +1 the defect can capture an electron from the conduction-band bottom, which frees 3.15 eV. The atoms then move, by 9.0 amu^½ Å in mass-weighted distance, and give 1.41 eV to phonons, so the emission peaks at 1.74 eV. Of that relaxation, 0.32 eV is the correction for the cell's size, mostly for the ions' polarisation beyond it. The motion and its forces are only those within the cell. By the forces that set off that motion, the phonons' mean energy is 60 meV. That makes the band 0.68 eV wide at half its height in the cold, and 0.76 eV at 300 K. The two states' parabolas cross 0.54 eV up, which is the classical barrier to capture without light. Any error in HSE06's gap passes into these energies. Stiff modes rule the phonons' mean energy, and far softer ones the atoms' motion, so that Huang–Rhys factor can't be trusted. This isn't the light of a transition within Pd's own d or f shells, which wasn't calculated. This hybrid's light, as it's calculated here, wasn't checked against measurement.", "Where Pd has a partly filled d or f shell, its levels are less sure, since its starting structures and spins come mostly from semilocal functionals, and a hybrid too can misplace such a shell. The study stops at a charge of −4, though the defect may have room for more electrons. So a level may be missing where the Fermi level is high.", "The charge −3 is stable by only 0.04 eV, which is within this method's error, so it may not be stable at all. HSE06 often makes so wide a gap too narrow, by a few tenths of an eV or, in the widest, by over 2 eV, so levels may lie further from one edge or both than is given, and one just inside the true gap may be missed."], "on DD-RSH-CAM": ["Our DFT code then relaxed the perfect cell and twelve of the defect's structures in DD-RSH-CAM, on the same lattice. The perfect cell's atoms moved by up to 0.01 Å, which gained 0.03 eV, and the defect's structures were given the same moves beforehand. The valence-band top and the gap of 7.12 eV are DD-RSH-CAM's by our DFT code for the crystal's own cell, whose atoms were relaxed likewise, but on a k-mesh and with its symmetry kept. That widened the gap by 0.03 eV. DD-RSH-CAM's share of exact exchange falls from 100% at short range to 21% at long range, which is the inverse of the crystal's electronic permittivity, and is half way between at 0.3 Å. Where a band edge is made of d levels whose shell isn't full, DD-RSH-CAM's gap can be far too wide: by 1 to 3 eV in the monoxides from MnO to NiO (Liu et al., 2020, J. Phys.: Condens. Matter 32, 015502). In our tests it is 0.7 eV too wide in TiO₂, whose shell is empty, and in LiCoO₂, whose cobalt has no moment, it is 6.5 eV where HSE06 gives 4.2.", "At each structure's end our DFT code searched for a lower electronic state, with the net spin free. The atoms were held in that search, so it can miss a state that is lower only once they have moved. For the states that count it found none more than 0.03 eV lower.", "Last, this hybrid relaxed the defect straight from each supplied structure. At −2, −3 and −4 that gave the state that counts, whose gain on relaxing is from there.", "With r²SCAN, VASP also relaxed the states that are stable or nearly so in a larger supercell, of 192 atoms whose images lie 14.3 Å apart, and corrected them likewise. That changed their energies by +0.68 eV at +4, +0.35 eV at +3, +0.01 eV at +2, −0.05 eV at +1, −0.05 eV at 0, −0.11 eV at −1, −0.19 eV at −2, −0.28 eV at −3 and −0.26 eV at −4. DD-RSH-CAM wasn't run in that cell, and its energies at those charges are given the same changes. A still larger cell might move a level by up to as much again, either way. Any other charge takes the change of the nearest one that was repeated.", "As the Fermi level rises through the gap, the defect's charge goes from +4 to +2, then +1, then 0, then −2, then −3, then −4. (+4/+2) lies 1.69 eV above the valence-band top and 5.44 eV below the conduction-band bottom. It takes more than one electron at once (negative U), and there the charge +3 lies 0.11 eV higher. (+2/+1) lies 3.02 eV above the valence-band top and 4.11 eV below the conduction-band bottom. (+1/0) lies 3.79 eV above the valence-band top and 3.34 eV below the conduction-band bottom. (0/−2) lies 5.25 eV above the valence-band top and 1.87 eV below the conduction-band bottom. It takes more than one electron at once (negative U), and there the charge −1 lies 0.48 eV higher. (−2/−3) lies 6.07 eV above the valence-band top and 1.05 eV below the conduction-band bottom. (−3/−4) lies 6.13 eV above the valence-band top and 0.99 eV below the conduction-band bottom.", "Counting from the valence-band top, the study from r²SCAN's energies, in HSE06's gap of 6.1 eV, has (+4/+2) at 1.21 eV; (+2/+1) at 2.47 eV; (+1/0) at 2.79 eV; (0/−2) at 4.38 eV; (−2/−3) at 5.29 eV; (−3/−4) at 5.32 eV. That puts (+4/+2) 4.87 eV, (+2/+1) 3.61 eV, (+1/0) 3.29 eV, (0/−2) 1.70 eV, (−2/−3) 0.79 eV and (−3/−4) 0.77 eV below HSE06's conduction-band bottom.", "At a charge of +2, it has 4 O at 1.93 to 2.01 Å. At a charge of +1, with one unpaired electron and 63% of the atoms' spin on one Pd, it has 5 O at 2.03 to 2.37 Å. At a charge of +4, it has 6 O at 1.92 to 1.97 Å, and 3 O atoms have moved 0.7 to 0.8 Å off their sites. At a charge of 0, it has 4 O at 2.16 to 2.29 Å and 3 Hf at 2.43 to 2.55 Å, and one O atom has moved 0.8 Å away from it. At a charge of −2, it has 5 O at 2.28 to 2.78 Å and 3 Hf at 2.42 to 2.69 Å, and one O atom has moved 2.8 Å off its site.", "The defect's own relaxation in DD-RSH-CAM gained 0.12 eV at +4, 0.08 eV at +3, 0.05 eV at +2, 0.02 eV at +1, 0.02 eV at 0, 0.02 eV at −1, 0.02 eV at −2, 0.02 eV at −3 and 0.03 eV at −4.", "At a charge of 0 the defect can capture a hole from the valence-band top, which frees 3.79 eV. The atoms then move, by 9.0 amu^½ Å in mass-weighted distance, and give 1.84 eV to phonons, so the emission peaks at 1.94 eV. Of that relaxation, 0.33 eV is the correction for the cell's size, mostly for the ions' polarisation beyond it. The motion and its forces are only those within the cell. By the forces that set off that motion, the phonons' mean energy is 41 meV, and so the Huang–Rhys factor is 45. That makes the band 0.65 eV wide at half its height in the cold, and 0.80 eV at 300 K. The two states' parabolas cross 0.51 eV up, which is the classical barrier to capture without light. Any error in DD-RSH-CAM's gap passes into these energies. Stiff modes rule the phonons' mean energy, so the Huang–Rhys factor is a lower bound. This isn't the light of a transition within Pd's own d or f shells, which wasn't calculated. This hybrid's light, as it's calculated here, wasn't checked against measurement.", "Where Pd has a partly filled d or f shell, its levels are less sure, since its starting structures and spins come mostly from semilocal functionals, and a hybrid too can misplace such a shell. The study stops at a charge of −4, though the defect may have room for more electrons. So a level may be missing where the Fermi level is high.", "The charge −3 is stable by only 0.03 eV, which is within this method's error, so it may not be stable at all."]}, "run_times": ["HSE06 single point, with a search for lower states, in our DFT code, 2 runs (96 to 97 atoms): 877 to 1,176 s each on 8 vCPUs (AMD EPYC, Intel Xeon).", "HSE06 relaxation, with a search for lower states, in our DFT code, 10 runs (96 to 97 atoms): 593 to 5,556 s each on 8 vCPUs (AMD EPYC, Intel Xeon).", "HSE06 band edges of the host in our DFT code (12 atoms): 23 s on 16 vCPUs (AMD EPYC).", "HSE06 relaxation of the host's own cell in our DFT code (12 atoms): 108 s on 8 vCPUs (Intel Xeon).", "HSE06 band edges of the host in our DFT code (12 atoms): 85 s on 8 vCPUs (Intel Xeon).", "DD-RSH-CAM single point, with a search for lower states, in our DFT code, 2 runs (96 to 97 atoms): 1,168 to 1,937 s each on 8 vCPUs (AMD EPYC).", "DD-RSH-CAM relaxation, with a search for lower states, in our DFT code, 10 runs (96 to 97 atoms): 1,048 to 8,452 s each on 8 vCPUs (AMD EPYC, Intel Xeon).", "DD-RSH-CAM band edges of the host in our DFT code (12 atoms): 36 s on 16 vCPUs (AMD EPYC).", "DD-RSH-CAM relaxation of the host's own cell in our DFT code (12 atoms): 129 s on 8 vCPUs (AMD EPYC).", "DD-RSH-CAM band edges of the host in our DFT code (12 atoms): 186 s on 8 vCPUs (Intel Xeon).", "HSE06 relaxation, with a search for lower states, in our DFT code, 3 runs (97 atoms): 27 to 47 s each on one H100.", "DD-RSH-CAM relaxation, with a search for lower states, in our DFT code, 3 runs (97 atoms): 40 to 74 s each on one H100.", "HSE06 single point of a reference in our DFT code (1 atoms): 21 s on 8 vCPUs (AMD EPYC).", "r²SCAN single point, with a search for lower states, in our DFT code, 8 runs (96 to 97 atoms): 79 to 402 s each on 8 vCPUs (AMD EPYC, Intel Xeon).", "r²SCAN single point of a reference in our DFT code (1 atoms): 3 s on 8 vCPUs (AMD EPYC).", "G₀W₀ of the host in our DFT code (12 atoms): 14 s on 16 vCPUs (AMD EPYC).", "G₀W₀ of a doped supercell in our DFT code, 5 runs (97 atoms): 144 to 249 s each on 16 vCPUs (AMD EPYC 9755, Intel Xeon)."]}